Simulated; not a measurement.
{"formula": "AgMn2PaO6", "space_group": "R3", "property": "Bader charges", "method": {"name": "r²SCAN+U (U = 1.7 eV on Mn), with Bader's analysis of the density", "program": "our DFT code", "known_error": "In our tests on over 100 crystals, our DFT code's and VASP's mean charges of an element differed by 0.01 e in the median, and by about 0.3 e at most, in perchlorates, where our DFT code's match a calculation with all the electrons."}, "notes": ["Sites are numbered by element in the order of the structure's list, and are given only where an element's atoms differ by 0.05 e or more.", "A Bader charge is not an oxidation state: in a salt it's usually smaller, and in an alloy it also counts how the atoms share the space.", "Our own script averages the atoms' charges, and gives any maximum of the density on a bond between two like atoms of a non-metal or metalloid to those atoms.", "The values leave out spin–orbit coupling.", "The remaining notes are on the crystal's structure and ground state.", "Few compounds of Pa have been made, so a missing competing phase is likelier than usual.", "In our tests on oxides of divalent Mn or Ni, the gap in r²SCAN with a U was mostly too narrow, by up to 1.8 eV.", "r²SCAN+U can choose the wrong magnetic order, or give one to a crystal that really has none."], "values": {"mean_charges_e": {"Ag": 0.71, "Mn": 1.79, "Pa": 2.91, "O": -1.2}, "charges_of_unlike_sites_e": {"Mn1": 1.95, "Mn2": 1.62}, "mean_basin_volumes_Å3": {"Ag": 16.8, "Mn": 8.2, "Pa": 16.3, "O": 12.1}}, "structure": {"cell": {"a": 5.424, "c": 14.366}, "sites": [["Ag", "3a", 0, 0, 0], ["Mn", "3a", 0, 0, 0.228], ["Mn", "3a", 0, 0, 0.7401], ["Pa", "3a", 0, 0, 0.5259], ["O", "9b", 0.0624, 0.3541, 0.815], ["O", "9b", 0.0894, 0.7528, 0.2984]], "relaxed_in": "r²SCAN+U (U = 1.7 eV on Mn)", "starting_structure": "a calculated one from the Alexandria database"}, "ground_state": {"method": "r²SCAN+U", "program": "our DFT code", "energy_above_hull_meV_per_atom": 151, "magnetic_order": "ferromagnetic"}, "run_times": {"this_property": ["Our DFT code, r²SCAN+U single point with Bader charges (10 atoms, 400 k-points, spin-polarised): 30 s on 16 vCPUs (Intel Xeon)."]}}